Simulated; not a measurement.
{"film": "hydrogenated amorphous silicon carbide (SiC:H) with 42% H", "guest": "Cd", "charge": "0", "method": "Plane-wave PAW DFT in our DFT code, at Γ, in fixed periodic cells with one added atom of the guest. Many starts were proposed by a learned potential, and r²SCAN found every structure here, with a cutoff of 330 eV, coarse grids and a held total spin. Energies are single points at those structures, with a free spin and the program's search for lower electronic states, in r²SCAN, r²SCAN+rVV10 and PBEsol at 570 eV, and in HSE06 and DD-PBE0 at 510 eV. (The cutoffs are smooth, and the program's warnings quote their upper ends, 10% higher.) Another method may prefer another site, spin or path than r²SCAN's. DD-PBE0 is PBE0 with 1/ε∞ of exact exchange, here 0.24. A full shell with a wide gap was tested for a magnetic state only in r²SCAN. There is no spin–orbit coupling, and no thermal or zero-point term. A cell's highest filled and lowest empty Kohn–Sham levels are given where they lie at the guest, shifted for its images, which can put them outside the gap.", "cells": "The film is modelled by 5 periodic cells, with no surface, which were chosen from 12 for a low energy and a wide gap. Each was built from chosen groups, with no dangling bond, by Wooten, Winer and Weaire's bond switching on our own rough springs, at a chosen 1.95 g/cm³, so its chemistry is assumed, and a deposited film has more defects. The learned potential PET-MAD-S 1.6 then relaxed each, with or without a brief anneal, and kept whichever of 70 or more local disturbances lowered it, and r²SCAN+rVV10 relaxed it to zero stress. This record uses 3 of them.", "check_against_measurements": "This film and charge haven't been checked. In the method's main check, which it missed, singly charged ions' barriers in SiO₂ and As₂Se₃ were about a quarter too low. Six looser comparisons were from 56% too low to 31% too high, and four disputed or doubtful measurements were missed by factors of 2 to 9.", "known_errors": "Cells' barriers scatter by a median 21% of their mean. A missed chain leaves a barrier too high, and a missed site too low. Searched twice as hard from another seed, 11 barriers under 2.8 eV moved by a mean of 7% (37% at worst). Higher ones are usually too high: 11 moved by a mean of 12% (39% at worst), mostly downwards. The RPA, at r²SCAN's structures, differed from 113 full shells' barriers by a mean of 4%, and VASP's r²SCAN from 14 barriers by 1%. In cells four times as large, 9 barriers at charge +1 moved by a mean of 1.4%, and 3 other saddles weren't found again. Real films have rarer and deeper traps, and other defects, than a few small cells do.", "film_alone": {"atoms_in_a_cell": {"Si": 40, "C": 44, "H": 60}, "density_g_per_cm3": 1.98, "r²SCAN_permittivity_at_Γ_as_a_median_of_three_cells": {"static": 5.76, "optical": 4.25}, "gap_at_Γ_eV": {"r²SCAN": 3.09, "r²SCAN+rVV10": 3.06, "PBEsol": 2.67, "HSE06": 3.7, "DD-PBE0": 4.37}}, "definitions": "A cell's barrier is the highest top on the lowest chain of hops found that takes the guest from its lowest site to a site at least 10 Å away, and counts from the lowest site. The search, in r²SCAN, pulled the guest from the low sites in many directions, ran elastic bands between some of them, converged the saddles that mattered, and relaxed to both sides of each. The other methods were run only at the first site and r²SCAN's one or two highest tops, so they can miss their own highest. It's that atom's own barrier, with no field and no other defect. The charge is the whole cell's, and the barrier has no correction for its images. The film's strain energy is that of its atoms as they stand, with the guest taken away, over the untouched film. Its lasting change compares the last site with the first, each emptied and relaxed. Two of the film's atoms count as bonded up to 0.33 Å over their covalent radii's sum, unless both are Si, Ge, B or P and they share two or more N, O or C neighbours. A bond is listed as broken or made only if their distance also changes by over 0.5 Å, and a metal's contacts with metals, Si or Ge aren't listed.", "this_charge's_mean_energy_over_the_stablest_at_mid-gap_eV": {"r²SCAN": 0.0, "HSE06": 0.0}, "mean_barrier_eV": {"r²SCAN+rVV10": 2.2, "PBEsol": 1.85, "HSE06": 2.23, "DD-PBE0": 2.25}, "methods_spread_percent_of_r²SCAN's": 18, "methods_agree_on_the_cells'_order": true, "rates": {"about": "log₁₀ of the rate a second of such a move, from each method's mean barrier, with an assumed prefactor of 10¹³ a second, no field, and the film and the charge unchanged. An error of 0.2 eV is 1.5 powers of ten at 400 °C.", "100 °C": {"r²SCAN": -16.6, "r²SCAN+rVV10": -16.7, "PBEsol": -12.0, "HSE06": -17.1, "DD-PBE0": -17.4, "r²SCAN's_slowest_and_fastest_cells": [-25.6, -6.1]}, "400 °C": {"r²SCAN": -3.4, "r²SCAN+rVV10": -3.5, "PBEsol": -0.9, "HSE06": -3.7, "DD-PBE0": -3.8, "r²SCAN's_slowest_and_fastest_cells": [-8.4, 2.4]}}, "by_cell": {"cell 1": {"search": "107 pulls and 14 bands met 39 sites and 8 converged saddles, in 4,614 force calls, of which the last 3,801 gained little or nothing.", "barrier_eV": {"r²SCAN": 2.32, "r²SCAN+rVV10": 2.34, "PBEsol": 1.95, "HSE06": 2.31, "DD-PBE0": 2.32}, "r²SCAN": {"lowest_site": {"film's_bonds_changed": "none", "neighbours_Å": "H 2.32", "cell's_moment_μB": 0, "film's_strain_energy_eV": 0.06}, "highest_top": {"distance_from_the_lowest_site_Å": 8.6, "film's_bonds_changed_since_then": "none", "neighbours_Å": "H 2.00, H 2.05, H 2.23, C 2.64, Si 2.78", "cell's_moment_μB": 0, "highest_filled_level": {"over_the_film's_valence_edge_eV": 1.23, "share_on_the_guest": 0.34}, "film's_strain_energy_eV": 0.82, "atoms_within_3.6_Å_of_the_guest_xyz": "H 0.50 -0.19 -1.92; H 1.02 1.64 -0.68; H -0.71 1.22 1.73; C -0.37 -1.53 2.12; Si -0.14 0.23 2.68; H -2.69 -0.09 0.34; Si -1.44 -2.25 0.77; H -1.96 1.07 -1.79; H 2.43 1.49 0.30; C 0.02 -0.55 -2.84; C 2.06 2.00 -0.59; H -0.37 2.16 -2.04; C -2.91 -1.16 0.38; H 2.69 -0.23 -1.83; H 2.24 0.41 2.33; C -0.77 -3.12 -0.74; Si -1.70 0.20 -2.96; Si -0.80 -2.21 -2.51"}, "hops": [{"top_eV": 1.91, "neighbours_at_the_top_Å": "H 2.18, H 2.30, H 2.33, Si 2.96", "next_site_eV": 0.04, "neighbours_there_Å": "H 2.23, H 2.31", "guest_moves_Å": 8.1, "film's_largest_move_Å": 0.2, "lesser_sites_passed": 1}, {"top_eV": 2.32, "neighbours_at_the_top_Å": "H 2.00, H 2.05, H 2.23, C 2.64, Si 2.78", "next_site_eV": 0.0, "neighbours_there_Å": "H 2.32", "guest_moves_Å": 8.4, "film's_largest_move_Å": 0.2, "lesser_sites_passed": 1}], "film's_bonds_changed_at_the_end": "none", "lasting_change_in_the_film_eV": 0.0}}, "cell 2": {"search": "11 paths that a learned potential proposed, 338 pulls (69 of them drawing together atoms of the film that had lost a bond) and 9 bands met 108 sites and 52 converged saddles, in 15,808 force calls, of which the last 7,266 gained little or nothing.", "barrier_eV": {"r²SCAN+rVV10": 2.84, "PBEsol": 2.42, "HSE06": 2.96, "DD-PBE0": 2.99}, "r²SCAN": {"lowest_site": {"film's_bonds_changed": {"broken": {"Si–C": 3, "Si–H": 1, "C–H": 1}, "made": {"Si–Si": 1, "Si–C": 1, "Si–H": 1, "C–H": 1}}, "neighbours_Å": "C 2.14, C 2.16", "cell's_moment_μB": 0, "film's_strain_energy_eV": 3.21, "atoms_within_3.6_Å_of_the_guest_xyz": "C -1.66 1.22 -0.58; C 1.69 -1.34 -0.03; H 1.57 0.33 -2.09; H 2.13 1.33 1.03; H 0.31 1.90 1.93; Si 2.54 -0.05 -1.02; H 2.08 -1.51 0.97; H 1.47 -2.29 -0.52; Si -2.75 -0.26 -0.79; H 0.61 2.72 -0.93; C 2.65 1.47 0.09; H 0.02 -2.47 1.80; C -2.09 -1.93 -1.38; H 0.42 -1.88 -2.52; H -1.39 -1.84 -2.20; Si -1.05 1.73 2.54; H 2.25 2.36 -0.40; Si -2.12 -1.23 2.21; C -1.04 -2.71 1.71; Si -1.47 2.38 -1.98; C -1.10 -0.02 3.27; Si -2.34 2.47 0.70; C -3.31 -0.67 0.90; Si -1.56 -3.17 -0.05"}, "highest_top": {"distance_from_the_lowest_site_Å": 0.2, "film's_bonds_changed_since_then": {"broken": {"Si–H": 1}, "made": {"C–H": 1}}, "neighbours_Å": "H 1.87, C 2.14, H 2.25", "cell's_moment_μB": 0, "film's_strain_energy_eV": 3.54, "atoms_within_3.6_Å_of_the_guest_xyz": "H 1.23 -1.19 0.75; C -1.64 1.16 -0.74; H 1.58 -0.56 -1.50; H 0.37 1.78 1.87; H 2.16 1.42 1.02; Si -2.67 -0.36 -0.90; H 0.65 2.60 -1.03; Si 2.79 -0.33 -0.64; C 2.49 -1.37 0.91; C 2.72 1.38 0.08; Si -1.01 1.61 2.45; H 0.09 -2.61 1.73; Si -2.02 -1.34 2.11; C -2.01 -2.04 -1.47; H 2.35 2.15 -0.60; H 2.50 -0.86 1.87; H -1.30 -1.96 -2.29; Si -2.27 2.36 0.58; H 0.52 -2.06 -2.61; C -1.05 -0.13 3.22; C -3.22 -0.77 0.80; C -0.96 -2.85 1.64; Si -1.42 2.31 -2.12"}, "hops": [{"neighbours_at_the_top_Å": "H 1.87, C 2.14, H 2.25", "next_site_eV": 0.97, "neighbours_there_Å": "H 1.68, C 2.13, H 2.33", "guest_moves_Å": 0.3, "film's_largest_move_Å": 2.2}, {"top_eV": 2.78, "neighbours_at_the_top_Å": "H 1.87, H 2.00, C 2.12", "next_site_eV": 2.07, "neighbours_there_Å": "H 1.84, C 2.03, H 2.20", "guest_moves_Å": 1.6, "film's_largest_move_Å": 1.4}, {"top_eV": 2.32, "neighbours_at_the_top_Å": "H 1.84, C 2.05", "next_site_eV": 1.79, "neighbours_there_Å": "H 1.90, H 2.02, C 2.12", "guest_moves_Å": 0.6, "film's_largest_move_Å": 1.4}, {"top_eV": 2.36, "neighbours_at_the_top_Å": "H 2.18, C 2.31", "next_site_eV": 0.91, "neighbours_there_Å": "H 2.31", "guest_moves_Å": 4.8, "film's_largest_move_Å": 1.9, "lesser_sites_passed": 3}, {"top_eV": 1.17, "neighbours_at_the_top_Å": "H 2.13, H 2.30", "next_site_eV": 0.65, "neighbours_there_Å": "H 2.31", "guest_moves_Å": 3.3, "film's_largest_move_Å": 1.8, "lesser_sites_passed": 1}, {"top_eV": 2.76, "neighbours_at_the_top_Å": "H 1.73, H 2.08, H 2.25, C 2.49", "next_site_eV": 1.02, "neighbours_there_Å": "H 1.70, H 2.13, C 2.47, Si 2.47", "guest_moves_Å": 2.5, "film's_largest_move_Å": 2.8}], "film's_bonds_changed_at_the_end": {"broken": {"Si–C": 2, "Si–H": 2, "Si–Si": 1, "C–H": 1}, "made": {"Si–H": 2, "Si–C": 3, "C–H": 1}}, "lasting_change_in_the_film_eV": -2.81}}, "cell 3": {"search": "174 pulls and 7 bands met 38 sites and 9 converged saddles, in 5,980 force calls, of which the last 3,805 gained little or nothing.", "barrier_eV": {"r²SCAN": 1.41, "r²SCAN+rVV10": 1.43, "PBEsol": 1.18, "HSE06": 1.43, "DD-PBE0": 1.43}, "r²SCAN": {"lowest_site": {"film's_bonds_changed": "none", "neighbours_Å": "none (the nearest is H at 2.54)", "cell's_moment_μB": 0, "film's_strain_energy_eV": 0.02}, "highest_top": {"distance_from_the_lowest_site_Å": 8.3, "film's_bonds_changed_since_then": "none", "neighbours_Å": "H 2.11, H 2.17, H 2.35", "cell's_moment_μB": 0, "highest_filled_level": {"over_the_film's_valence_edge_eV": 0.94, "share_on_the_guest": 0.39}, "film's_strain_energy_eV": 0.53}, "hops": [{"top_eV": 0.56, "neighbours_at_the_top_Å": "none (the nearest is H at 2.36)", "next_site_eV": 0.17, "neighbours_there_Å": "none (the nearest is H at 2.56)", "guest_moves_Å": 4.5, "film's_largest_move_Å": 0.7}, {"top_eV": 0.67, "neighbours_at_the_top_Å": "H 2.21", "next_site_eV": 0.29, "neighbours_there_Å": "none (the nearest is H at 2.52)", "guest_moves_Å": 3.9, "film's_largest_move_Å": 1.5}, {"top_eV": 0.5, "neighbours_at_the_top_Å": "H 2.29", "next_site_eV": 0.29, "neighbours_there_Å": "none (the nearest is H at 2.52)", "guest_moves_Å": 0.0, "film's_largest_move_Å": 1.8}, {"top_eV": 0.67, "neighbours_at_the_top_Å": "H 2.21", "next_site_eV": 0.17, "neighbours_there_Å": "none (the nearest is H at 2.56)", "guest_moves_Å": 3.9, "film's_largest_move_Å": 1.5}, {"top_eV": 1.41, "neighbours_at_the_top_Å": "H 2.11, H 2.17, H 2.35", "next_site_eV": 0.0, "neighbours_there_Å": "none (the nearest is H at 2.54)", "guest_moves_Å": 7.4, "film's_largest_move_Å": 0.6, "lesser_sites_passed": 1}], "film's_bonds_changed_at_the_end": "none", "lasting_change_in_the_film_eV": 0.0}}}, "doubts": ["Some of these results are doubtful; see the notes after them."], "notes_on_the_results": {"doubts": ["In cell 1 a clearly lower chain also goes 10 Å, but was followed only as far as a shallow site, so the barrier may be too high.", "At the highest top in cell 2, the program questions the state or energy in HSE06 and DD-PBE0 (gap_may_close).", "In the single step over the highest top in cell 2, one of the film's atoms moves 2.2 Å, and the guest only 0.3 Å. That may be what frees the guest, or a lower chain may avoid it."]}, "run_times": ["further relaxations at one charge, in r²SCAN at the searches' cutoff, in our DFT code, 3 runs (145 atoms): 52 to 68 s each on one H100.", "a stretch of the search for hops, in r²SCAN at the searches' cutoff, in our DFT code, 4 runs (145 atoms): 288 to 973 s each on one H100.", "bands that could complete a lower chain, in r²SCAN at the searches' cutoff, in our DFT code (145 atoms): 47 s on one H100.", "single points in r²SCAN, with the search for lower states, in our DFT code, 9 runs (144 to 145 atoms): 93 to 675 s each on 8 vCPUs (AMD EPYC 9755).", "single points in r²SCAN, then r²SCAN+rVV10, then PBEsol, with the search for lower states, in our DFT code, 7 runs (145 atoms): 82 to 281 s each on 8 vCPUs (AMD EPYC 9755).", "single points in HSE06, then DD-PBE0, with the search for lower states, in our DFT code, 7 runs (145 atoms): 14 to 50 s each on one H100.", "relaxations of the film with the guest taken out, in r²SCAN at the searches' cutoff, in our DFT code, 3 runs (144 atoms): 136 to 297 s each on 4 vCPUs (AMD EPYC 9755).", "searches for saddles and their ends with a learned potential, and not DFT, 2 runs (145 atoms): 202 to 207 s each on one shared H100.", "saddles from proposed paths, in r²SCAN at the searches' cutoff, in our DFT code (145 atoms): 345 s on one H100."]}